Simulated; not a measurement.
{"formula": "FeNiPd", "space_group": "C2/m", "property": "electric field gradients and quadrupole couplings", "method": {"name": "r²SCAN", "program": "our DFT code", "known_error": "In our tests on 74 crystals, none a known magnet or with a U, 83 quadrupole couplings lay typically 10% from the measured ones, but small ones can be far off, and in four salts with nearly degenerate d orbitals Fe's Mössbauer splittings were mostly 1.6 to 3 times too large."}, "notes": ["The gradients are for atoms at rest. Vzz is the tensor's principal value of largest size. A coupling is the size of eQVzz/h, for the isotope's tabulated quadrupole moment Q (Stone, IAEA, INDC(NDS)-0833, 2021).", "The gradient at Pd is what is left of large parts that cancel. In our repeats of gradients over 0.3 × 10²¹ V/m² that passed our other checks, our DFT code's and VASP's sizes differed by over a quarter at 3 of 36 sites of Pd and 12 of 55 of Pt.", "The gradient at Ni is less sure than the known error says. In our repeats of gradients over 0.3 × 10²¹ V/m² that passed our other checks, our DFT code's and VASP's sizes differed by over a quarter at 17 of 48 sites of Ni and 12 of 44 of Ir, against 4% of all others.", "The gradients are those of the magnetic state, whose order, uneven filling of the orbitals or slight distortion can give a site a gradient or an asymmetry that the structure's symmetry forbids. Where it makes a site's atoms differ, the largest is given. An NQR line leaves out the hyperfine field of that order, which would split it.", "The remaining notes are on the crystal's structure and ground state.", "r²SCAN puts the magnetic metals Cr, Fe and Co too low in energy beside many of their compounds, so one that has been made can seem unstable, most of all where that element is among its competing phases.", "r²SCAN can give a metal moments that are too large, or that the real one lacks, and can choose the wrong order."], "caution": "Some of these results are doubtful; see the notes after them.", "structure": {"cell": {"a": 8.494, "b": 3.548, "c": 5.329, "beta": 109.28}, "sites": [["Fe", "4i", 0.0022, 0, 0.2648], ["Ni", "4i", 0.3408, 0, 0.4276], ["Pd", "4i", 0.3327, 0, 0.9034]], "relaxed_in": "r²SCAN", "starting_structure": "a calculated one from the Alexandria database"}, "values": {"sites": {"Fe": {"Vzz_1e21_V_per_m2": 0.74, "asymmetry": 0.41}, "Ni": {"Vzz_1e21_V_per_m2": -3.17, "asymmetry": 0.46, "Vzz_axis": "along its bonds to Fe and Ni", "isotope": "61Ni", "quadrupole_coupling_size_MHz": 12.4, "highest_NQR_line_MHz": 6.42}, "Pd": {"Vzz_1e21_V_per_m2": -2.44, "asymmetry": 0.92, "isotope": "105Pd", "quadrupole_coupling_size_MHz": 38.9, "highest_NQR_line_MHz": 10.4}}}, "ground_state": {"method": "r²SCAN", "program": "our DFT code", "energy_above_hull_meV_per_atom": 57, "magnetic_order": "ferromagnetic"}, "notes_on_the_results": {"notes": ["By Löwdin's projections, Ni's d orbitals hold 8.82 electrons, and dxy + dx²−y² − (dxz + dyz)/2 − dz² is −0.09, with z along the axis of Vzz. These counts move charge from anions to cations, so they compare only between sites with like neighbours, and to about 0.03 electron. A positive imbalance makes Vzz more positive, but uneven p orbitals, which aren't counted, often outweigh it.", "At Fe and Pd, a coarser mesh of k-points may change the gradient by up to a quarter, or by 0.04 × 10²¹ V/m² where it is small.", "Where the asymmetry is near 1, Vzz's sign and axis say little."]}, "run_times": {"this_property": ["Our DFT code, r²SCAN single point with electric field gradients, 2 runs (6 atoms, spin-polarised): 1.8 min (2,800 k-points) and 3.0 min (5,408 k-points) on 16 vCPUs (AMD EPYC).", "Our DFT code, r²SCAN single point (6 atoms, 1,280 k-points, spin-polarised): 44 s on 16 vCPUs (AMD EPYC).", "Together these used 89 vCPU-minutes."]}}